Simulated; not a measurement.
{"formula": "Mn2Ir", "space_group": "Pnma", "property": "magnetic ground state among collinear orders", "method": {"name": "r²SCAN", "program": "dft", "known_error": "On metals of V to Ni other than oxides and halides in our tests, it told rightly whether a magnet has a net moment or is an antiferromagnet in 82 of 96, made strong magnets' net moments 14% too large on average, and gave moments to 13 of 22 that have no magnetic order. Its competing phases and elements may have used any of our builds. Put on one zero, their energies agreed within 0.13 meV per atom in nine of ten, but about one magnetic run in fifty ended in another state."}, "notes": ["The moments are spins alone, and a site's is that within a sphere whose radius is about 0.4 of its atom's shortest bond.", "A label such as Mn1 counts that element's sites, in the structure's order.", "The values with spin–orbit coupling rest on a further run, with no atom moved and the spins started along c. All the others leave it out.", "Plain r²SCAN's moments in the antiferromagnetic metals that we tested were about right where the measured ones are large, but 1 to 2 μB too high where those are about 2 μB or less. Plain r²SCAN also gives moments, small or large, to many metals that have no magnetic order.", "r²SCAN's large moments on Mn made several metals' volumes over 5% too large in our tests."], "caution": "Some of these results are doubtful; see the notes after them.", "structure": {"cell": {"a": 4.805, "b": 4.312, "c": 8.176}, "sites": [["Mn", "4c", 0.1789, 0.25, 0.017], ["Mn", "4c", 0.135, 0.25, 0.6717], ["Ir", "4c", 0.1959, 0.25, 0.34]], "relaxed_in": "r²SCAN", "starting_structure": "a calculated one from the Alexandria database"}, "values": {"magnetic_order": "antiferromagnetic", "kind_of_order_is_decided_in_this_method": true, "net_moment_μB_per_formula_unit": 0.0, "site_moments_μB": {"Mn1": [3.67, -3.67], "Mn2": [3.73, -3.73], "Ir": [0.06, -0.06]}, "with_spin_orbit": {"sizes_of_spin_moments_μB": {"Mn": 3.69}}, "without_it_on_the_same_k_points": {"sizes_of_spin_moments_μB": {"Mn": 3.7}}, "list_of_orders": [{"order": "the ground state's order (spins opposed in all of the Mn1–Mn2 pairs at 2.66 Å, all at 2.73 Å and all of the Mn2–Mn2 pairs at 2.78 Å)", "energy_meV_per_magnetic_atom": -341}, {"order": "spins opposed in all of the Mn1–Mn2 pairs at 2.66 Å, all at 2.73 Å and none of the Mn2–Mn2 pairs at 2.78 Å", "energy_meV_per_magnetic_atom": -315}, {"order": "spins opposed in all of the Mn1–Mn2 pairs at 2.66 Å, none at 2.73 Å and none of the Mn2–Mn2 pairs at 2.78 Å", "energy_meV_per_magnetic_atom": -301}, {"order": "parallel spins", "energy_meV_per_magnetic_atom": 0}]}, "ground_state": {"method": "r²SCAN", "program": "dft", "energy_above_hull_meV_per_atom": 58}, "notes_on_the_results": {"notes": ["By their coarse meshes of k-points, the list's energies can be several meV off.", "The crystal lies 58 meV per atom above another structure of this formula, one from our own calculations in space group Cmmm.", "Spins are opposed in all of the Mn1–Mn2 pairs at 2.65 Å and in all at 2.68 Å. The spins form alternating (001) layers, 1.4 Å apart.", "This is the lowest state found from 55 collinear starts. The list's distances and energies, per Mn, are from rougher runs with fewer k-points, on the structure relaxed from parallel spins. With the two compared states relaxed and with the full k-points, this state lies 368 meV per Mn below parallel spins. The list leaves out further states, from −298 up.", "By our own fit to the orders' energies, the couplings compete. So a non-collinear order, which this search leaves out, may be lower."]}}